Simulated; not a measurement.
{"formula": "GaAl2Ge", "space_group": "R3m", "property": "electric field gradients and quadrupole couplings", "method": {"name": "r²SCAN", "program": "dft", "known_error": "In our tests on 74 crystals, 83 quadrupole couplings of various elements lay typically 10% from the measured ones, and within 25% four times in five, though small ones can be far off."}, "notes": ["The gradients are for atoms at rest. Vzz is the tensor's principal value of largest size. A coupling is the size of eQVzz/h, for the isotope's tabulated quadrupole moment Q (Stone, IAEA, INDC(NDS)-0833, 2021). A site's number counts its element's sites in the structure's order."], "caution": "Some of these results are doubtful; see the notes after them.", "structure": {"cell": {"a": 4.001, "c": 16.311}, "sites": [["Ga", "3a", 0, 0, 0], ["Al", "3a", 0, 0, 0.4149], ["Al", "3a", 0, 0, 0.5846], ["Ge", "3a", 0, 0, 0.8383]], "relaxed_in": "r²SCAN", "starting_structure": "a calculated one from the Alexandria database"}, "values": {"sites": {"Ga": {"Vzz_1e21_V_per_m2": 2.32, "asymmetry": 0.0, "isotope": "69Ga", "quadrupole_coupling_size_MHz": 9.6, "highest_NQR_line_MHz": 4.8}, "Al1": {"Vzz_1e21_V_per_m2": -0.33, "asymmetry": 0.0, "Vzz_axis": "along c (towards a neighbouring Al)", "isotope": "27Al", "quadrupole_coupling_size_MHz": 1.16, "highest_NQR_line_MHz": 0.349}, "Al2": {"Vzz_1e21_V_per_m2": 0.22, "asymmetry": 0.0, "Vzz_axis": "along c (towards a neighbouring Al)", "isotope": "27Al", "quadrupole_coupling_size_MHz": 0.763, "highest_NQR_line_MHz": 0.229}, "Ge": {"Vzz_1e21_V_per_m2": 3.27, "asymmetry": 0.0, "isotope": "73Ge", "quadrupole_coupling_size_MHz": 15.5, "highest_NQR_line_MHz": 2.58}}}, "ground_state": {"method": "r²SCAN", "program": "dft", "energy_above_hull_meV_per_atom": 112, "magnetic_order": "none"}, "notes_on_the_results": {"notes": ["By Löwdin's projections, Al1's p orbital along the axis of Vzz holds 0.63 electrons, and the two across it 0.62 each on average; Al2's p orbital along the axis of Vzz holds 0.62 electrons, and the two across it 0.59 each on average. These counts move charge from anions to cations, so they compare only between sites with like neighbours, and to about 0.03 electron. In our tests an imbalance of under 0.2 electron followed the gradient poorly.", "At Ga and Ge, a coarser mesh of k-points may change the gradient by up to a quarter, or by 0.04 × 10²¹ V/m² where it is small."]}, "run_times": {"this_property": ["r²SCAN single point with electric field gradients (4 atoms, 15,680 k-points): 23 s on 16 vCPUs (AMD EPYC).", "r²SCAN single point with electric field gradients (4 atoms, 5,292 k-points): 19 s on 4 vCPUs (AMD EPYC).", "r²SCAN single point (4 atoms, 3,136 k-points): 16 s on 4 vCPUs (AMD EPYC).", "Together these used 8.5 vCPU-minutes."]}}